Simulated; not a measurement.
{"material": "amorphous SiO₂/largely crystalline HfO₂ with an oxide layer of 75% Ta and 25% B", "family": "dipole layers between amorphous silica and largely crystalline hafnia", "design": {"dopant": "Ta", "codopant": "B", "share": 25}, "added_cations_1e14_per_cm2": {"B": 1.81, "Ta": 5.44}, "method": "Learned potentials made this structure. NEP89 quenched the two films, and PET-MAD relaxed them, and then, with every mass set to 25 u, melted the middle of the stack at 5000 K, held it at 3200 K for 4.5 ps, cooled it to 1400 K in 9 ps and then to 100 K, and relaxed it. r²SCAN at 500 eV (PAW, Γ point, dipole correction) then relaxed it for up to 12 steps, towards 0.12 eV/Å. Atoms tagged 0 stayed where the potentials put them, and those tagged 2 moved as one body. The undoped stacks' and crystalline oxides' values were calculated beforehand in the DFT code, with the same PAW files. A threshold shift is the vacuum step of a blank, which is the same stack with a layer of HfO₂, less this stack's.", "check_against_measurements": "This method missed its check: for six elements, differences between mean shifts were 0.32 V off, where 0.25 was allowed and predicting no change gives 0.44. That supports a large change's direction, and not its size. The other quantities are unchecked.", "limits": "There is no silicon channel, gate metal or fixed charge, and the layer was put at the interface by hand. The potentials have no explicit long-range electrostatics. PET-MAD's energies favour large dipoles more than r²SCAN's do, so it probably exaggerates differences between layers. The slab's free faces can set its gap. The melt's height is fixed by an assumed volume for each oxide, which the added thickness mostly repeats.", "note": "This is one small glass. Its step scatters from glass to glass by 0.6 to 1.2 V, depending on the layer, so only the mean of many is a prediction. A state's shares are as the DFT code divides it among the atoms, and another division would give other shares.", "zero_of_the_shifts": "The blank only adds HfO₂ to HfO₂, which should shift nothing, yet its vacuum step lies 0.26 ± 0.05 V from that of the stack with no layer, for an unknown cause. So the zero of these shifts is unsure by about that much, and those from the blank were mostly more negative than the measured ones. This layer's mean shift is negative from the blank and positive from the stack with no layer, so the calculation doesn't show which way it moves a threshold.", "threshold_shift_of_all_cells_V": {"mean": -0.189, "standard_error": 0.071, "cells": 127, "mean_from_the_stack_with_no_layer": 0.075}, "r2SCAN": {"vacuum_step_hafnia_less_silica_eV": -0.838, "slab_gap_eV": 3.707, "highest_filled_state_shares": {"O": 0.95, "Si": 0.0, "Hf": 0.05, "Ta": 0.0, "B": 0.0}, "lowest_empty_state_shares": {"O": 0.33, "Si": 0.01, "Hf": 0.03, "Ta": 0.62, "B": 0.0}, "threshold_shift_V": 0.07, "largest_force_left_eV_per_angstrom": 1.407, "dopants": {"B": {"effective_coordination_number": 2.98, "oxygen_bond_angstrom": 1.377, "share_of_its_oxygens_on_Si": 0.17, "share_of_its_oxygens_on_Hf": 0.17}, "Ta": {"effective_coordination_number": 4.4, "oxygen_bond_angstrom": 1.906, "share_of_its_oxygens_on_Si": 0.21, "share_of_its_oxygens_on_Hf": 0.46}}, "Si_O_Si_bridges": 45, "oxygens_on_one_Si": 6, "O_O_bonds": 0}, "structure_from_the_learned_potentials": {"cell_angstrom": [10.5, 10.5, 30.0], "elements": "O Si Si O O Si Si O O Si O O O O O O Si Si O O O O O Si O O O O O Si O O Si Si Si O O O O O Si O Si O O Si O Si O O O O O O Si Si Si O Si O Si O O O O O Si Si Si O O O O O Hf O O O O O Hf O Hf O Hf O O O O Hf O O O O O Hf O Hf Hf O Hf O O Hf Hf O O O O Hf O O Hf O O Hf Hf O Hf Hf O Hf Hf O O O Hf O O O O Hf O Hf O O Hf Hf O O O O O O Ta O O Ta B O O O Ta O O O O O O O O Ta O Ta O O O Ta O B", "tags": "10001001011011011111001100001111101001110010110010011001110010110010011122221221212122121122222112222121121211221221121211111121211221122211111111111111111111111111111111", "positions_angstrom": [[0.433, 3.003, 10.853], [0.858, 0.258, 6.831], [0.683, 7.931, 6.484], [0.767, 7.976, 8.114], [6.324, 3.322, 12.394], [5.648, 7.048, 6.738], [1.409, 3.101, 6.896], [3.271, 1.229, 20.638], [6.904, 7.275, 5.686], [2.885, 1.144, 12.198], [0.592, 9.17, 12.415], [8.52, 2.298, 8.359], [4.261, 1.959, 12.333], [6.267, 0.381, 12.227], [2.857, 6.079, 8.203], [3.147, 10.058, 12.283], [3.125, 6.112, 12.334], [5.787, 1.879, 11.784], [9.631, 7.344, 11.248], [1.994, 8.731, 10.322], [10.346, 3.455, 6.638], [1.143, 9.414, 5.95], [1.817, 1.459, 13.38], [9.805, 8.934, 11.441], [4.306, 6.373, 6.082], [8.108, 4.556, 7.137], [7.948, 8.412, 7.77], [8.141, 2.042, 5.886], [8.475, 9.66, 11.904], [7.504, 2.525, 9.648], [0.7, 5.757, 9.789], [3.182, 6.442, 10.75], [6.531, 7.362, 13.926], [8.178, 8.204, 6.15], [6.897, 9.532, 11.567], [1.36, 10.481, 8.354], [1.685, 6.778, 5.956], [2.408, 1.484, 10.677], [6.586, 9.35, 9.906], [2.784, 7.64, 12.829], [8.206, 0.493, 6.439], [6.148, 6.028, 7.886], [5.784, 4.547, 13.353], [6.993, 0.261, 7.534], [9.761, 7.68, 16.805], [2.137, 8.849, 11.953], [1.627, 2.932, 8.484], [8.802, 3.104, 6.962], [10.047, 9.556, 9.961], [5.395, 8.51, 7.467], [6.852, 3.969, 9.388], [8.457, 2.355, 10.94], [4.438, 5.299, 12.8], [9.749, 0.4, 6.954], [2.838, 5.842, 6.609], [1.806, 2.841, 10.064], [9.685, 6.002, 10.366], [7.342, 5.37, 16.774], [6.639, 9.308, 8.203], [1.596, 1.596, 6.263], [9.566, 3.305, 11.623], [2.412, 4.269, 6.324], [6.499, 8.274, 12.56], [6.138, 1.784, 10.168], [9.667, 7.594, 5.96], [8.064, 9.692, 5.445], [2.334, 5.608, 9.671], [0.899, 9.18, 9.205], [7.376, 5.182, 8.455], [8.54, 6.037, 9.212], [9.225, 4.854, 11.391], [2.764, 4.129, 10.227], [4.611, 6.588, 22.744], [4.281, 8.338, 24.555], [3.133, 10.088, 24.129], [7.09, 4.838, 24.509], [8.951, 0.5, 17.702], [9.534, 8.341, 24.552], [7.133, 10.092, 22.549], [1.214, 3.864, 14.639], [0.469, 1.338, 23.022], [0.577, 10.035, 18.942], [5.726, 4.837, 23.03], [8.024, 8.744, 18.305], [3.136, 3.088, 24.126], [1.838, 4.844, 24.505], [6.312, 3.379, 18.719], [7.139, 6.582, 22.547], [7.394, 7.704, 15.289], [7.383, 10.0, 20.438], [4.609, 3.088, 22.736], [4.607, 10.091, 22.744], [9.86, 6.592, 22.739], [1.836, 1.338, 24.495], [9.534, 4.844, 24.555], [2.08, 10.058, 20.399], [3.294, 8.402, 20.752], [8.389, 6.588, 24.132], [5.724, 1.34, 23.034], [9.532, 1.334, 24.55], [8.387, 3.089, 24.137], [8.561, 1.148, 20.39], [1.883, 3.092, 22.543], [2.263, 3.052, 20.466], [10.092, 4.697, 19.123], [7.139, 3.089, 22.551], [6.003, 10.123, 19.026], [9.859, 3.092, 22.747], [0.753, 1.306, 20.875], [10.134, 1.442, 19.063], [9.853, 10.088, 22.734], [7.092, 8.338, 24.501], [7.536, 6.507, 20.501], [1.883, 10.085, 22.542], [1.888, 6.588, 22.542], [7.459, 3.07, 20.371], [4.739, 4.878, 19.238], [4.278, 1.343, 24.555], [4.777, 8.383, 19.303], [3.136, 6.587, 24.13], [3.762, 3.073, 19.061], [4.711, 1.254, 19.139], [2.208, 6.645, 20.445], [1.039, 6.96, 18.711], [3.258, 4.87, 20.709], [1.863, 5.211, 12.818], [0.474, 4.842, 23.028], [3.712, 6.659, 19.004], [1.84, 8.34, 24.499], [5.602, 3.915, 14.83], [0.739, 8.288, 20.864], [8.387, 10.088, 24.131], [7.09, 1.342, 24.51], [9.975, 8.304, 19.117], [6.033, 8.304, 20.911], [4.28, 4.834, 24.55], [0.473, 8.342, 23.024], [5.722, 8.34, 23.03], [6.759, 0.302, 15.732], [6.007, 1.46, 20.804], [6.05, 4.861, 20.873], [8.922, 3.111, 18.883], [0.945, 3.034, 18.964], [0.759, 4.961, 20.778], [7.557, 7.257, 17.228], [6.331, 6.648, 18.878], [5.479, 8.085, 17.172], [6.206, 3.831, 16.655], [5.522, 0.648, 16.163], [4.719, 4.796, 17.206], [4.432, 10.31, 15.779], [4.966, 7.546, 14.492], [8.546, 1.094, 16.002], [3.528, 10.024, 18.796], [2.535, 7.817, 16.428], [1.054, 6.205, 14.824], [8.627, 8.352, 20.685], [9.467, 0.709, 14.39], [8.882, 6.424, 18.816], [6.814, 5.818, 13.493], [7.808, 2.771, 16.101], [0.82, 6.691, 16.646], [5.261, 1.711, 16.99], [0.355, 2.16, 14.4], [0.285, 5.044, 17.197], [9.666, 3.033, 13.194], [10.475, 2.03, 16.22], [4.204, 8.456, 15.91], [8.588, 4.782, 20.702], [1.366, 5.082, 14.093]]}, "structure_after_r2SCAN": {"cell_angstrom": [10.5, 10.5, 30.0], "elements": "O Si Si O O Si Si O O Si O O O O O O Si Si O O O O O Si O O O O O Si O O Si Si Si O O O O O Si O Si O O Si O Si O O O O O O Si Si Si O Si O Si O O O O O Si Si Si O O O O O Hf O O O O O Hf O Hf O Hf O O O O Hf O O O O O Hf O Hf Hf O Hf O O Hf Hf O O O O Hf O O Hf O O Hf Hf O Hf Hf O Hf Hf O O O Hf O O O O Hf O Hf O O Hf Hf O O O O O O Ta O O Ta B O O O Ta O O O O O O O O Ta O Ta O O O Ta O B", "tags": "10001001011011011111001100001111101001110010110010011001110010110010011122221221212122121122222112222121121211221221121211111121211221122211111111111111111111111111111111", "positions_angstrom": [[0.311, 2.972, 10.737], [0.858, 0.258, 6.831], [0.683, 7.931, 6.484], [0.767, 7.976, 8.114], [6.255, 3.391, 12.162], [5.648, 7.048, 6.738], [1.409, 3.101, 6.896], [3.461, 1.966, 20.192], [6.904, 7.275, 5.686], [2.809, 1.227, 12.335], [0.524, 9.176, 12.416], [8.52, 2.298, 8.359], [4.232, 1.973, 12.359], [6.242, 0.442, 12.152], [2.857, 6.079, 8.203], [3.016, 10.126, 12.45], [3.086, 6.151, 12.244], [5.713, 1.914, 11.685], [9.53, 7.318, 11.327], [2.003, 8.823, 10.345], [10.346, 3.455, 6.638], [1.143, 9.414, 5.95], [1.812, 1.618, 13.574], [9.747, 8.915, 11.44], [4.306, 6.373, 6.082], [8.108, 4.556, 7.137], [7.948, 8.412, 7.77], [8.141, 2.042, 5.886], [8.471, 9.754, 11.885], [7.449, 2.502, 9.604], [0.652, 5.789, 9.816], [3.148, 6.492, 10.672], [6.513, 7.442, 13.558], [8.178, 8.204, 6.15], [6.913, 9.645, 11.445], [1.36, 10.481, 8.354], [1.685, 6.778, 5.956], [2.323, 1.524, 10.807], [6.59, 9.449, 9.835], [2.744, 7.663, 12.775], [8.206, 0.493, 6.439], [6.148, 6.028, 7.886], [5.779, 4.623, 13.125], [6.993, 0.261, 7.534], [10.005, 8.265, 16.212], [2.075, 8.903, 11.975], [1.627, 2.932, 8.484], [8.802, 3.104, 6.962], [10.017, 9.473, 9.941], [5.395, 8.51, 7.467], [6.852, 3.969, 9.388], [8.358, 2.307, 10.916], [4.39, 5.341, 12.69], [9.749, 0.4, 6.954], [2.838, 5.842, 6.609], [1.746, 2.844, 10.074], [9.641, 5.965, 10.45], [7.741, 5.609, 16.374], [6.639, 9.308, 8.203], [1.596, 1.596, 6.263], [9.502, 3.199, 11.624], [2.412, 4.269, 6.324], [6.444, 8.282, 12.181], [6.039, 1.783, 10.064], [9.667, 7.594, 5.96], [8.064, 9.692, 5.445], [2.282, 5.613, 9.653], [0.899, 9.18, 9.205], [7.376, 5.182, 8.455], [8.52, 5.999, 9.274], [9.244, 4.794, 11.493], [2.694, 4.141, 10.245], [4.794, 7.346, 22.271], [4.464, 9.095, 24.082], [3.315, 10.846, 23.656], [7.273, 5.596, 24.036], [8.636, 1.133, 18.057], [9.717, 9.098, 24.079], [7.315, 10.849, 22.076], [0.917, 4.085, 14.521], [0.652, 2.096, 22.549], [0.742, 10.763, 18.43], [5.908, 5.595, 22.557], [8.192, 9.295, 17.285], [3.318, 3.845, 23.653], [2.02, 5.601, 24.032], [6.418, 3.781, 18.319], [7.321, 7.34, 22.074], [7.456, 7.903, 14.802], [7.605, 10.993, 19.97], [4.791, 3.846, 22.263], [4.79, 10.848, 22.271], [10.042, 7.349, 22.266], [2.019, 2.096, 24.022], [9.716, 5.601, 24.082], [2.241, 10.792, 19.918], [3.446, 9.137, 20.295], [8.571, 7.346, 23.659], [5.906, 2.098, 22.561], [9.714, 2.092, 24.077], [8.57, 3.847, 23.664], [8.806, 2.103, 20.29], [2.066, 3.85, 22.07], [2.45, 3.791, 20.024], [10.242, 5.458, 18.743], [7.322, 3.846, 22.078], [6.179, 10.832, 18.589], [10.042, 3.85, 22.274], [0.972, 2.034, 20.38], [10.344, 2.219, 18.612], [10.036, 10.846, 22.261], [7.275, 9.096, 24.028], [7.663, 7.294, 20.02], [2.066, 10.843, 22.069], [2.07, 7.345, 22.069], [7.684, 3.809, 19.977], [4.877, 5.608, 18.785], [4.46, 2.1, 24.082], [4.916, 9.157, 18.85], [3.318, 7.345, 23.657], [3.901, 3.817, 18.593], [4.89, 2.011, 18.704], [2.348, 7.383, 19.978], [1.12, 7.544, 18.263], [3.426, 5.614, 20.258], [1.838, 5.186, 12.654], [0.657, 5.6, 22.555], [3.876, 7.382, 18.556], [2.023, 9.098, 24.026], [5.727, 3.995, 14.595], [0.869, 9.017, 20.34], [8.569, 10.845, 23.658], [7.272, 2.1, 24.037], [10.142, 9.043, 18.483], [6.225, 9.014, 20.413], [4.462, 5.592, 24.076], [0.656, 9.099, 22.551], [5.904, 9.097, 22.557], [6.587, 0.453, 15.599], [6.207, 2.162, 20.376], [6.208, 5.624, 20.377], [9.084, 3.862, 18.469], [1.116, 3.847, 18.575], [0.93, 5.722, 20.387], [7.618, 7.664, 16.742], [6.49, 7.245, 18.344], [5.437, 8.707, 16.709], [6.454, 4.286, 16.356], [5.327, 1.037, 15.824], [5.039, 5.432, 16.761], [4.262, 10.818, 15.251], [5.005, 7.728, 14.168], [8.289, 1.085, 16.14], [3.673, 10.753, 18.358], [2.612, 8.274, 15.963], [0.966, 6.488, 14.39], [8.724, 9.243, 19.91], [9.518, 0.689, 14.808], [8.991, 7.145, 18.342], [6.801, 5.9, 13.167], [7.906, 2.819, 15.904], [0.945, 7.174, 16.167], [5.168, 2.141, 16.592], [0.322, 2.279, 14.598], [0.309, 5.591, 16.794], [9.602, 2.722, 13.151], [10.68, 2.226, 16.495], [4.226, 8.916, 15.375], [8.737, 5.579, 20.286], [1.201, 5.246, 13.866]]}, "run_times": ["melt and quench of 2 cells with the learned potential PET-MAD, 64 runs (170 atoms): 2,229 to 7,857 s each on 4 vCPUs (AMD EPYC, Intel Xeon).", "r²SCAN relaxation, 128 runs (170 atoms): 117 to 1,176 s each on 16 vCPUs (AMD EPYC, Intel Xeon).", "HSE06 single point, 4 runs (170 atoms): 427 to 1,407 s each on 16 vCPUs (AMD EPYC, Intel Xeon)."]}